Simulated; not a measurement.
{"material": "amorphous La₆₉Hf₁₈Si₁₃ oxide", "family": "amorphous high-κ oxides", "design": {"base": "La", "second": "Si", "second_percent": 13, "third": "Hf", "third_percent": 18, "fourth": null, "fourth_percent": 0, "nitrogen": 0}, "nominal_atomic_percent": {"Hf": 6.78, "La": 25.99, "O": 62.34, "Si": 4.9}, "method": "One cell of this glass, which learned potentials quenched from the melt and DFT then relaxed. One cell's values scatter about the glass's. Springs kept the hot anions from pairing. So fast a quench leaves more disorder than a real glass has, and the composition may really crystallise or unmix. VASP then calculated the cells in r²SCAN+rVV10 at one k-point, without spin. A learned potential proposes how the ions follow a strain or a field, and directions in which it slides are pinned. That can leave one cell's modulus a fifth too high. The moduli are Voigt's averages, an upper bound. Neighbours are counted within 1.32 times the cation's usual distance to its three nearest anions, and their means are over the cations. The mean bond length averages each kind of bond's median. The formation energy is from the elements' crystals and molecules, with no correction. The electrons' responses are plain r²SCAN's. The spectrum is of independent electrons on a finer mesh, with the empty bands raised by HSE06's shift. Tauc's line is fitted where α is 30,000 to 200,000 per cm, and no gap is given where it ends well below the cells' lowest transitions. The index is at 633 nm, from ε∞ in a finite field, with that spectrum's dispersion.", "check_against_measurements": {"summary": "Against measurements on dense films and bulk glasses of oxides and oxynitrides, this method's mean error, and its root-mean-square error in a change, were: density 1% low and 5% (45 cases); Young's modulus 18% low and 21% (29 cases); index 1% high and 3% (34 cases); dielectric constant κ 3% low and 37% (76 cases); Tauc gap 13% low and 23% (31 cases, and 1 with no value). Over amorphous materials of all sorts, they were 1% high and 2% for 50 bond lengths, and 1% high and 13% for 53 coordination numbers. No formation energy or thermal conductivity was compared.", "properties": {"density": {"bar": "met", "least_change_taken_as_resolved": "12%"}, "Young's modulus": {"bar": "missed, with an error in a change of 21% (23% among films), against a bar of 11% and 64% for predicting no change", "least_change_taken_as_resolved": "26%"}, "refractive index": {"bar": "missed, with an error in a change of 4.1% among films, against a bar of 3.5% and 19% for predicting no change", "least_change_taken_as_resolved": "7%"}, "dielectric constant κ": {"bar": "missed, with an error in a change of 37% (45% among films), against a bar of 15% and 90% for predicting no change", "least_change_taken_as_resolved": "57%"}, "Tauc gap": {"bar": "missed, with an error in a change of 23%, against a bar of 9% and 39% for predicting no change", "least_change_taken_as_resolved": "26%"}, "mean bond length": {"bar": "missed, with an error in a change of 2.7% among films, against a bar of 2% and 22% for predicting no change", "least_change_taken_as_resolved": "4%"}, "mean coordination number": {"bar": "missed, with an error in a change of 13% (15% among films), against a bar of 10% and 69% for predicting no change", "least_change_taken_as_resolved": "17%"}}}, "known_limit": "In the comparison with measurements, five of nine films with much La or Zr had a calculated κ of 1.6 to 1.8 times the measured one, though two of LaLuO₃ had a third too little. So a rise in κ that comes from adding either may not be real.", "atoms_in_the_cell": {"Hf": 6, "La": 26, "O": 61, "Si": 5}, "density_g_per_cm3": 6.469, "youngs_modulus_gpa": 82.421, "mean_coordination": 6.459, "mean_bond_length_angstrom": 2.371, "formation_energy_ev_per_atom": -3.648, "static_dielectric_constant": 24.504, "refractive_index": 2.028, "tauc_gap_ev": 5.256, "bulk_modulus_gpa": 85.735, "shear_modulus_gpa": 30.759, "electronic_dielectric_constant": 3.996, "hse06_gap_between_levels_at_gamma_ev": 5.05, "failures": [], "structure_from_the_learned_potential": {"cubic_cell_side_angstrom": 11.45, "positions_angstrom": {"Hf": [[7.118, 0.779, 5.895], [9.885, 6.198, 8.366], [0.998, 7.058, 5.825], [5.028, 8.054, 0.072], [11.42, 3.481, 10.441], [7.102, 6.633, 2.28]], "La": [[3.734, 1.769, 5.628], [1.975, 5.706, 0.873], [3.725, 9.782, 7.533], [6.107, 3.347, 2.807], [10.431, 11.177, 11.398], [10.092, 4.658, 2.411], [6.582, 9.183, 5.654], [1.255, 0.819, 8.677], [1.342, 8.091, 9.356], [2.324, 10.056, 0.765], [1.521, 2.215, 2.304], [11.105, 8.681, 2.57], [5.458, 0.706, 11.034], [1.556, 10.751, 4.651], [6.884, 5.035, 10.481], [4.032, 8.112, 3.428], [6.881, 4.291, 6.199], [7.608, 9.197, 9.14], [7.348, 10.053, 1.823], [10.281, 9.799, 6.99], [9.813, 0.83, 3.648], [9.198, 6.731, 4.98], [8.948, 1.642, 8.577], [0.342, 3.389, 5.838], [9.573, 7.374, 11.412], [3.113, 4.42, 8.277]], "O": [[11.086, 8.315, 4.985], [8.088, 10.951, 7.312], [8.143, 5.405, 0.955], [9.516, 10.459, 2.164], [10.904, 2.93, 3.679], [7.181, 3.565, 8.666], [2.61, 6.568, 4.679], [3.369, 7.21, 8.23], [9.046, 7.394, 2.596], [4.75, 3.118, 9.79], [0.178, 9.163, 0.17], [1.643, 1.712, 4.602], [5.173, 6.405, 1.496], [2.296, 10.202, 9.589], [3.465, 0.7, 1.062], [4.288, 8.872, 5.477], [4.03, 2.225, 3.033], [10.469, 8.07, 8.898], [5.86, 0.615, 2.036], [5.128, 2.887, 7.227], [10.895, 11.397, 5.462], [11.245, 5.616, 4.797], [8.983, 5.272, 6.82], [2.436, 4.602, 2.92], [7.062, 7.935, 0.642], [8.564, 8.187, 6.631], [3.732, 11.161, 3.616], [5.355, 5.613, 7.552], [7.96, 0.614, 0.163], [5.636, 9.766, 10.415], [2.509, 11.448, 6.691], [8.423, 2.242, 6.416], [4.604, 9.398, 1.485], [5.772, 8.293, 7.818], [1.349, 8.755, 6.961], [11.007, 2.772, 8.531], [6.722, 2.88, 0.312], [4.763, 4.944, 4.233], [0.418, 6.077, 7.477], [5.31, 6.737, 9.91], [0.7, 1.583, 10.872], [8.195, 6.759, 9.456], [5.408, 11.324, 6.353], [10.393, 5.295, 10.048], [0.566, 0.051, 2.373], [6.558, 8.201, 3.522], [2.605, 4.213, 5.633], [2.961, 7.765, 11.361], [1.927, 8.941, 2.86], [10.537, 11.291, 8.926], [7.72, 11.088, 4.406], [2.141, 2.604, 7.54], [6.356, 1.149, 8.93], [8.564, 2.476, 2.105], [7.591, 5.2, 3.772], [0.294, 3.867, 1.024], [11.424, 6.569, 1.43], [9.372, 2.694, 10.977], [8.82, 9.546, 10.989], [1.711, 4.566, 10.218], [6.263, 2.319, 4.803]], "Si": [[8.195, 2.193, 0.547], [4.302, 0.7, 2.498], [4.976, 6.969, 8.315], [5.812, 2.649, 8.665], [3.149, 5.026, 4.333]]}}, "structure_relaxed_by_dft": {"cubic_cell_side_angstrom": 11.418, "positions_angstrom": {"Hf": [[7.06, 0.73, 5.841], [9.727, 6.299, 8.243], [1.023, 7.039, 5.776], [5.02, 8.048, 0.102], [11.354, 3.54, 10.341], [7.077, 6.627, 2.276]], "La": [[3.702, 1.764, 5.603], [2.005, 5.711, 0.887], [3.745, 9.744, 7.517], [6.069, 3.333, 2.769], [10.372, 11.205, 11.409], [10.047, 4.643, 2.336], [6.654, 9.08, 5.718], [1.225, 0.798, 8.63], [1.37, 7.978, 9.319], [2.314, 10.046, 0.71], [1.511, 2.244, 2.308], [11.075, 8.667, 2.553], [5.411, 0.705, 11.013], [1.509, 10.74, 4.636], [6.951, 5.008, 10.365], [4.058, 8.182, 3.426], [6.865, 4.231, 6.132], [7.549, 9.294, 9.175], [7.318, 10.069, 1.898], [10.307, 9.722, 7.031], [9.756, 0.869, 3.713], [9.214, 6.674, 4.931], [8.952, 1.632, 8.477], [0.278, 3.414, 5.865], [9.562, 7.389, 11.335], [3.148, 4.385, 8.257]], "O": [[11.071, 8.314, 4.977], [8.07, 10.814, 7.213], [8.066, 5.365, 0.95], [9.496, 10.463, 2.21], [10.825, 2.961, 3.684], [7.2, 3.466, 8.613], [2.651, 6.603, 4.613], [3.386, 7.094, 8.189], [9.045, 7.322, 2.585], [4.739, 3.032, 9.744], [0.156, 9.2, 0.207], [1.597, 1.746, 4.603], [5.089, 6.484, 1.618], [2.293, 10.171, 9.558], [3.425, 0.724, 1.076], [4.418, 8.785, 5.515], [3.984, 2.234, 3.046], [10.493, 8.07, 8.986], [5.835, 0.662, 2.046], [5.146, 2.816, 7.179], [10.851, 11.371, 5.516], [11.247, 5.628, 4.725], [8.972, 5.167, 6.739], [2.457, 4.586, 2.935], [7.028, 7.933, 0.664], [8.71, 7.959, 6.796], [3.725, 11.133, 3.643], [5.45, 5.535, 7.623], [7.897, 0.606, 0.141], [5.549, 9.755, 10.363], [2.505, 11.399, 6.649], [8.455, 2.152, 6.29], [4.625, 9.457, 1.471], [5.789, 8.236, 7.862], [1.4, 8.721, 6.933], [10.986, 2.784, 8.42], [6.679, 2.889, 0.29], [4.762, 4.838, 4.332], [0.307, 6.136, 7.409], [5.267, 6.669, 9.956], [0.686, 1.63, 10.773], [8.105, 6.858, 9.423], [5.392, 11.233, 6.366], [10.182, 5.253, 9.906], [0.536, 0.107, 2.384], [6.61, 8.176, 3.562], [2.521, 4.313, 5.686], [2.95, 7.762, 11.336], [1.924, 8.936, 2.83], [10.459, 11.252, 8.921], [7.643, 10.995, 4.357], [2.179, 2.573, 7.527], [6.351, 1.057, 8.888], [8.549, 2.445, 2.072], [7.556, 5.177, 3.763], [0.292, 3.865, 0.959], [11.412, 6.573, 1.346], [9.333, 2.68, 10.904], [8.784, 9.547, 11.016], [1.643, 4.698, 10.113], [6.252, 2.264, 4.746]], "Si": [[8.148, 2.189, 0.514], [4.274, 0.708, 2.509], [5.002, 6.9, 8.342], [5.817, 2.568, 8.623], [3.151, 5.031, 4.356]]}}, "run_times": ["melt and quench on the learned potential PET-MAD-S 1.6 (with VASP's single points, to correct its pressure), 6 runs (98 to 101 atoms): 3,596 to 10,322 s each on 4 vCPUs (Intel Xeon).", "r²SCAN+rVV10 relaxation in VASP, 6 runs (98 to 101 atoms): 608 to 4,588 s each on 16 vCPUs (AMD EPYC).", "r²SCAN response to a field in VASP, 4 runs (98 to 101 atoms): 3,621 to 5,949 s each on 16 vCPUs (AMD EPYC).", "r²SCAN+rVV10 force constants in VASP, 4 runs (98 to 101 atoms): 943 to 1,895 s each on 16 vCPUs (AMD EPYC, Intel Xeon).", "r²SCAN+rVV10 elastic constants in VASP, 6 runs (98 to 101 atoms): 2,338 to 4,391 s each on 16 vCPUs (AMD EPYC).", "HSE06 levels in VASP, 4 runs (98 to 101 atoms): 601 to 1,338 s each on 16 vCPUs (AMD EPYC, Intel Xeon).", "r²SCAN optical spectrum in VASP, 4 runs (98 to 101 atoms): 1,525 to 1,912 s each on 16 vCPUs (AMD EPYC)."]}